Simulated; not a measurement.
{"formula": "CrSbS2", "space_group": "P2_1/m", "property": "magnetic ground state among collinear orders", "method": {"name": "r²SCAN", "program": "dft", "known_error": "On metals of V to Ni other than oxides and halides in our tests, it told rightly whether a magnet has a net moment or is an antiferromagnet in 82 of 96, made strong magnets' net moments 14% too large on average, and gave moments to 13 of 22 that have no magnetic order. Its competing phases and elements may have used any of our builds. Put on one zero, their energies agreed within 0.13 meV per atom in nine of ten, but about one magnetic run in fifty ended in another state."}, "notes": ["The moments are spins alone, and a site's is that within a sphere whose radius is about 0.4 of its atom's shortest bond.", "A label such as S1 counts that element's sites, in the structure's order.", "The values with spin–orbit coupling rest on a further run, with no atom moved and the spins started along c. All the others leave it out.", "Plain r²SCAN's moments in the antiferromagnetic metals that we tested were about right where the measured ones are large, but 1 to 2 μB too high where those are about 2 μB or less. Plain r²SCAN also gives moments, small or large, to many metals that have no magnetic order.", "Without a U, r²SCAN can turn an insulating sulfide or selenide with moments into a metal, as r²SCAN did GaV₄S₈ in our tests, though most such metals had no gap in HSE06 either."], "caution": "Some of these results are doubtful; see the notes after them.", "values": {"magnetic_order": "antiferromagnetic", "kind_of_order_is_decided_in_this_method": true, "net_moment_μB_per_formula_unit": 0.0, "site_moments_μB": {"Cr": [2.67, -2.67], "S1": [0.07, -0.07]}, "with_spin_orbit": {"sizes_of_spin_moments_μB": {"Cr": 2.66}}, "without_it_on_the_same_k_points": {"sizes_of_spin_moments_μB": {"Cr": 2.67}}, "list_of_orders": [{"order": "spins opposed in none of the Cr–Cr pairs at 3.47 Å, none at 3.52 Å and all at 8.18 Å", "energy_meV_per_magnetic_atom": -9.9}, {"order": "the ground state's order (spins opposed in all of the Cr–Cr pairs at 3.47 Å, none at 3.52 Å and all at 8.18 Å)", "energy_meV_per_magnetic_atom": -2.2}, {"order": "spins opposed in none of the Cr–Cr pairs at 3.47 Å, half at 3.52 Å and none at 8.18 Å", "energy_meV_per_magnetic_atom": -1.7}, {"order": "spins opposed in all of the Cr–Cr pairs at 3.47 Å, none at 3.52 Å and none at 8.18 Å", "energy_meV_per_magnetic_atom": -0.1}, {"order": "parallel spins", "energy_meV_per_magnetic_atom": 0}]}, "structure": {"cell": {"a": 5.956, "b": 3.53, "c": 8.374, "beta": 106.57}, "sites": [["Cr", "2e", 0.2434, 0.25, 0.0065], ["Sb", "2e", 0.7789, 0.25, 0.4888], ["S", "2e", 0.6542, 0.25, 0.1542], ["S", "2e", 0.8519, 0.25, 0.8313]], "relaxed_in": "r²SCAN", "starting_structure": "a calculated one from the Alexandria database"}, "ground_state": {"method": "r²SCAN", "program": "dft", "energy_above_hull_meV_per_atom": 43}, "notes_on_the_results": {"notes": ["By their coarse meshes of k-points, the list's energies can be several meV off.", "Spins are opposed in all of the Cr–Cr pairs at 3.37 Å and in none at 3.53 Å. The spins form (1 0 −1) layers 2.6 to 2.9 Å apart, two up and two down.", "This is the lowest state found from 11 collinear starts. The list's distances and energies, per Cr, are from rougher runs with fewer k-points, on the structure relaxed from parallel spins. With the two compared states relaxed and with the full k-points, this state lies 12.3 meV per Cr below parallel spins. The order that is lowest in the list ends 3.6 meV per Cr above this one. The list leaves out further states, from +1.4 up.", "This order ends lower than in the list, after a relaxation that strains the crystal by up to 2.5% and shifts atoms by up to 0.08 Å."]}}